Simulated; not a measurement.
{"formula": "RbKNaBi", "space_group": "P6_3mc", "property": "orbital make-up of the electronic states", "method": {"name": "r²SCAN+rVV10, with Löwdin's projections of the states", "program": "our DFT code", "known_error": "In our tests on 61 crystals, our DFT code and VASP agreed within 0.05 eV on a centre and 1 point on a share nine times in ten, but another choice of orbitals often changes a share by 10 to 60% of itself, and typically moves a centre by 0.1 eV, or by 0.3 for an early metal's d and 0.7 for a metal's p."}, "notes": ["Our DFT code projects the states on free atoms' orbitals, made orthogonal by Löwdin's method, and our own script averages over energy, so counts and shares are approximate.", "A shell's centre is the mean energy of the middle 80% of its filled states, over all its element's atoms, and its marks are the means around their 10% and 90% points. Its count includes its share of the bonds, so a formally empty shell has one too.", "Energies are from the valence-band top, and states are counted down to −17 eV. A shell may have gaps between its marks, so its centre is a mean and needn't be a level. Weight in a distant band can pull a mark far out, and the centre too.", "The shares of the highest filled and the lowest empty state are means over any states that are degenerate with them. Those within 0.3 eV can differ, since a flatter band nearby can outweigh that state.", "These states are calculated without spin–orbit coupling, which would split Bi 6p and Rb 4p, and could mix or swap the make-up of the band edges.", "The remaining notes are on the crystal's structure and ground state.", "Without spin–orbit coupling, the gap in r²SCAN+rVV10 of a compound of Pb, Bi or Po can be far wider than the real one, as it is in PbTe and Bi₂Te₃.", "With spin–orbit coupling a gap in r²SCAN+rVV10 is usually too narrow, so it needn't be nearer the real one than the gap without."], "caution": "Some of these results are doubtful; see the notes after them.", "values": {"filled_shells": {"Rb 4p": {"electrons_per_atom": 6.0, "centre_eV": -12.09, "lower_mark_eV": -12.1, "upper_mark_eV": -12.0}, "K 3p": {"electrons_per_atom": 6.0, "centre_eV": -15.03, "lower_mark_eV": -15.1, "upper_mark_eV": -15.0}, "Bi 6s": {"electrons_per_atom": 1.8, "centre_eV": -9.15, "lower_mark_eV": -9.2, "upper_mark_eV": -9.1}, "Bi 6p": {"electrons_per_atom": 4.7, "centre_eV": -0.55, "lower_mark_eV": -1.3, "upper_mark_eV": -0.2}}, "shares_within_0.3_eV_of_the_valence_band_top_percent": {"Bi 6p": 93, "the rest": 7}, "shares_within_0.3_eV_of_the_conduction_band_bottom_percent": {"Bi 6s": 18, "Bi 6p": 14, "the rest": 69}, "shares_of_the_highest_filled_state_percent": {"Bi 6p": 96, "the rest": 4}, "shares_of_the_lowest_empty_state_percent": {"Bi 6s": 21, "the rest": 79}}, "structure": {"cell": {"a": 5.735, "c": 11.432}, "sites": [["Rb", "2b", "1/3", "2/3", 0], ["K", "2b", "1/3", "2/3", 0.3282], ["Na", "2a", 0, 0, 0.1701], ["Bi", "2b", "1/3", "2/3", 0.6665]], "relaxed_in": "r²SCAN+rVV10", "starting_structure": "a calculated one from the Open Quantum Materials Database"}, "ground_state": {"method": "r²SCAN+rVV10", "program": "our DFT code", "energy_above_hull_meV_per_atom": 6, "magnetic_order": "none"}, "notes_on_the_results": {"notes": ["The highest energy at which Rb 4p holds most of the states is −12.01 eV, and the next band begins 2.70 eV above that. The highest energy at which K 3p holds most of the states is −14.96 eV, and the next band begins 2.80 eV above that.", "At the conduction-band bottom the band is so light that few k-points lie near it, so the shares within 0.3 eV of it may be off by 10 points.", "The rest of the states lies in shells that aren't named, such as most elements' outer s, or in no orbital, as between the atoms. At the conduction-band bottom it is so large that the named shells are a poor description. Most metals' empty p shells aren't projected on, so their neighbours' counts and shares take in part of that weight."]}, "run_times": {"this_property": ["Our DFT code, r²SCAN+rVV10 single point with density of states (8 atoms, 108 k-points, 605-point k-mesh for the density of states): 23 s on 16 vCPUs (Intel Xeon)."]}}